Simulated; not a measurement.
{"formula": "Rb2LiPdBr6", "space_group": "R-3m", "property": "magnetic ground state among collinear orders", "method": {"name": "r²SCAN+rVV10", "program": "dft", "known_error": "On oxides and halides that come out as metals without a U in our tests, it told rightly whether a magnet has a net moment or is an antiferromagnet in 25 of 44, and gave moments to 32 of 38 that have no magnetic order. Its competing phases and elements may have used any of our builds. Put on one zero, their energies agreed within 0.13 meV per atom in nine of ten, but about one magnetic run in fifty ended in another state."}, "notes": ["The moments are spins alone, and a site's is that within a sphere whose radius is about 0.4 of its atom's shortest bond.", "A label such as Pd1 counts that element's sites, in the structure's order.", "The polarisation is averaged over about 0.1 eV.", "Without a U, r²SCAN+rVV10 can turn an insulating oxide or halide with moments into a metal.", "r²SCAN+rVV10 can give a metal moments that are too large, or that the real one lacks, and can choose the wrong order."], "caution": "Some of these results are doubtful; see the notes after them.", "structure": {"cell": {"a": 7.304, "c": 37.269}, "sites": [["Rb", "6c", 0, 0, 0.1231], ["Rb", "6c", 0, 0, 0.2956], ["Li", "6c", 0, 0, 0.4185], ["Pd", "3a", 0, 0, 0], ["Pd", "3b", 0, 0, 0.5], ["Br", "18h", 0.1659, 0.8341, 0.4606], ["Br", "18h", 0.1641, 0.8359, 0.0399]], "relaxed_in": "r²SCAN+rVV10", "starting_structure": "a calculated one from the Alexandria database"}, "values": {"magnetic_order": "ferromagnetic", "kind_of_order_is_decided_in_this_method": false, "net_moment_μB_per_formula_unit": 1.0, "magnetisation_T": 0.041, "site_moments_μB": {"Pd1": 0.57, "Pd2": 0.55, "Br1": 0.05, "Br2": 0.04}, "spin_polarisation_at_fermi_level_percent": 99, "whole_band_gap_of_the_insulating_spin_eV": 1.18, "list_of_orders": [{"order": "parallel spins", "energy_meV_per_magnetic_atom": 0}, {"order": "spins opposed in none of the Pd1–Pd1 pairs at 7.30 Å and half of the Pd1–Pd2 pairs at 7.51 Å", "energy_meV_per_magnetic_atom": 0.5}, {"order": "spins opposed in none of the Pd1–Pd1 pairs at 7.30 Å and all of the Pd1–Pd2 pairs at 7.51 Å", "energy_meV_per_magnetic_atom": 1.0}]}, "ground_state": {"method": "r²SCAN+rVV10", "program": "dft", "energy_above_hull_meV_per_atom": 37}, "notes_on_the_results": {"notes": ["By their coarse meshes of k-points, the list's energies can be several meV off.", "The magnetic order is undecided, since the lowest states are too close to rank with confidence. One of them has opposed spins and no net moment, and the values are for another.", "This is the lowest state found from 11 collinear starts. The list's distances and energies, per Pd, are from rougher runs with fewer k-points, on the structure relaxed from parallel spins. With the full k-points, and relaxed only where that promised a gain, the best other state of short period (spins opposed in none of the Pd1–Pd1 pairs at 7.30 Å and all of Pd1–Pd2 at 7.51 Å) lies 1.1 meV per Pd higher. An order that turns over less often, as with two layers up and two down, or unevenly, as with one spin in four, lies closer to parallel spins, at +0.5 meV per Pd with the full k-points, but isn't counted as the best other state. The list leaves out further states, from +13.5 up.", "The Pd ions lie on a symmetry axis and, by a rough count from the net moment, may have their d level partly filled. Uniform strains that split it led to no clearly lower state, but no run started from a Jahn–Teller distortion that alternates from ion to ion. So r²SCAN+rVV10 could have missed a gap that needs such a distortion, or an order of the orbitals or charges.", "It is a half-metal, with its gap in the minority spin."]}}